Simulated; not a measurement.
{"formula": "LaYCo2Si2", "space_group": "P4mm", "property": "magnetocrystalline anisotropy and orbital moments", "method": {"name": "r²SCAN with spin–orbit coupling, in the projected form, by second variation, summed by tetrahedra, without the spins' canting", "program": "dft", "known_error": "On 20 ferromagnetic metals in our tests, given their measured structures and orders, it had the measured easy direction for 16 and the anisotropy constant within a factor of two for 10, but another order can reverse its sign. r²SCAN has no unique form for spins that can tilt. On 60 random magnets with small cells, in the DFT code but with smearing, older PAW data and coarser k-meshes, the spin–orbit part in its multicollinear form, which we trust less, differed from the projected form's by a median of 21%, and had the other sign for 6."}, "notes": ["These values belong to the calculated collinear order, which may well not be the real one, and another order would have others.", "In the calculated order, spins are opposed in half of the Co–Co pairs at 2.85 Å and in all at 4.03 Å. The real crystal's pattern can be another.", "The anisotropy is for 0 K, and includes the dipolar energy. We haven't tested the orbital moments against measurements.", "The remaining notes are on the crystal's structure and ground state.", "r²SCAN can give a metal moments that are too large, or that the real one lacks, and can choose the wrong order."], "caution": "The crystal's structure or ground state is in some doubt; see the notes after the results.", "values": {"anisotropy_constant_MJ_per_m3": 0.19, "anisotropy_energy_meV_per_magnetic_atom": 0.065, "easy_axis": "c", "hard_axis": "[110]", "direction_is_clear_of_the_k_point_error": true, "orbital_moments_μB": {"spins along c": {"Co": 0.04}, "spins along [1 −1 0]": {"Co": 0.038}}}, "structure": {"cell": {"a": 4.032, "c": 6.97}, "sites": [["La", "1a", 0, 0, 0], ["Y", "1b", 0.5, 0.5, 0.3839], ["Co", "2c", 0.5, 0, 0.674], ["Si", "1a", 0, 0, 0.5021], ["Si", "1b", 0.5, 0.5, 0.8408]], "relaxed_in": "r²SCAN", "starting_structure": "a calculated one from the Open Quantum Materials Database"}, "ground_state": {"method": "r²SCAN", "program": "dft", "energy_above_hull_meV_per_atom": null, "magnetic_order": "antiferromagnetic", "kind_of_order_is_decided_in_this_method": false}, "notes_on_the_results": {"notes": ["Spin–orbit coupling is added to the collinear state by second variation. In r²SCAN the spin moments within atomic spheres are Co ±0.89 μB.", "The easiest direction is c. Spins along [1 −1 0] cost 0.065 meV per magnetic atom more, and along [110], the hardest, 0.085. The barrier between the first two is K = 0.185 MJ/m³, to within about 0.024 from the k-points and how they are summed. The order has less symmetry than the crystal, and these directions are for one of its domains.", "In meV per magnetic atom, the energy along [1 −1 0] less that along c is made of +0.060 from spin–orbit coupling in second variation with smearing, +0.009 from removing the smearing and −0.003 from the dipolar fields between the atoms (without a sample's shape). Half the change in each element's spin–orbit energy is La +0.036, Y +0.006, Co +0.020, Si −0.003. That splits what two elements cause together equally between them, and would add up to the first part if second order were exact.", "Orbital moments are means over a site's atoms, projected on orthogonalised (Löwdin) atomic orbitals, in second variation, and positive where parallel to the atom's spin.", "The dipolar part is summed over the spin density of the run without spin–orbit coupling. It leaves out each atom's field on itself, taking an atom to be all the points that lie nearest to it.", "In its projected form, r²SCAN sees the spin density only along the direction that is being tested, so a tilt of the spins away from that direction has no exchange field. Symmetry lets the spins cant when they lie along some of these directions. The projected form leaves out the energy of that canting, which can exceed the whole anisotropy, and reverse its sign.", "The finest k-mesh has 1,728 points. The directions' energies are summed on it by tetrahedra, which have no smearing but converge more slowly with the k-mesh. The density, the spin and orbital moments and the elements' shares have a Gaussian smearing of 0.1 eV. The PAW data and the cutoff, of 561 eV, are the defaults of the DFT code.", "The remaining notes are on the crystal's structure and ground state.", "The magnetic order is undecided, since the lowest states are too close to rank with confidence.", "In its magnetic order, a distortion strains the crystal by up to 1.0%, which is averaged out in the structure that is given.", "The energy above the hull isn't given."]}, "run_times": {"this_property": ["r²SCAN single point (12 atoms, 216 k-points, spin-polarised): 77 s on 8 vCPUs (Intel Xeon).", "NumPy and SciPy, dipolar sum over the spin density: 8 s on 8 vCPUs (Intel Xeon).", "r²SCAN single point with force-theorem magnetic anisotropy, continued from the converged state (12 atoms, 216 k-points, 1,728-point k-mesh for the non-self-consistent bands, spin-polarised): 9.9 min on 8 vCPUs (Intel Xeon).", "Together these used 91 vCPU-minutes."]}}